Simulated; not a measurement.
{"reaction": "Ca(dmap)2 + H2O → Ca(OH)(dmap) + Hdmap", "what": "Exchange of dmap in bis(1-dimethylamino-2-propoxo)calcium with H2O, in the gas", "ligands": {"dmap": "1-dimethylamino-2-propoxo", "OH": "hydroxo"}, "about": "Each species is calculated as one uncharged molecule in vacuum, in its lowest form found, whatever its form in a real solid, liquid or vapour. Molecules are chosen to fill series, and some have never been made.", "series": ["Exchange of dmap in M(dmap)2 with H2O, in the gas", "Exchange of X in CaX2 with H2O, in the gas"], "method": {"program": "The DFT code, in Gaussian basis sets, with all electrons and scalar relativity (X2C).", "structures": "Shapes, conformers and spins were searched with the learned potential OrbMol-v2. The lowest few of each spin were then relaxed in PBE0-D3(BJ), which also gave the harmonic vibrations. That used x2c-TZVPPall on C and H, and the energies' basis on other atoms.", "energies": "Single points on those structures, each with a search for lower electronic states, in x2c-TZVPPall (quadruple zeta from K on) with added diffuse functions, and with no counterpoise correction. Open shells are unrestricted, and so is a singlet where that lowers it. Each species has the spin that is lowest in ωB97M-V, which is the main method. ωB97M(2) is a double hybrid.", "CCSD(T)": "On restricted Hartree–Fock orbitals, in x2c-TZVPPall, plus MP2's change on going to x2c-QZVPPall with added diffuse functions. Hf to Hg instead have cc-pwCVTZ-PP and cc-pwCVQZ-PP, with core potentials. The valence is correlated, with any shells just under it, and the rest is frozen. It isn't extrapolated to a complete basis.", "thermal_terms": "An ideal gas at 1 bar, of rigid rotors with PBE0-D3(BJ)'s unscaled harmonic vibrations. The entropy of modes under about 100 cm⁻¹ is damped by Grimme's formula. Only one conformer counts, so entropies and free energies of floppy molecules are rough. All the methods share these terms, and the spin–orbit shift.", "charges_and_bond_orders": "Intrinsic charges and spin populations come from the DFT code's own form of intrinsic atomic orbitals, and bond orders are Wiberg–Mayer indices in similar orbitals.", "spin_orbit_coupling": "Only degenerate radicals' first-order lowering is counted, from their PBE0 orbitals, or for a free atom from the DFT code's built-in PBE atom."}, "check_against_measurements": "This reaction counts as unchecked, as the check had too few cases like it. On 30 measured exchange enthalpies (nearly all the mean, per ligand, of replacing all of a centre's halides, methyls or hydrides with HF or water), ωB97M-V is off by a mean of 5 kJ/mol (11%), and passes the marks that were set beforehand.", "check_of_the_search": "Of 139 random reactions that were searched again, with 2.5 times the effort and other random starts, 0 of 263 species and 2 of 32 saddles came out over 4 kJ/mol lower. The largest fall in a barrier was 41 kJ/mol (13%). The reaction enthalpies moved by a mean of 0.1 kJ/mol (0.04%). That leaves out 1 whose repeat hadn't ended.", "products_less_reactants": {"enthalpy_at_298_K_kJ_per_mol": {"ωB97M-V": 47.6, "PBE0-D3(BJ)": 50.1, "r²SCAN-D4": 47.3, "ωB97M(2)": 50.8, "CCSD(T)": 58.6}, "agreement": "The 5 values agree on its sign. They span 11 kJ/mol, or 24% of ωB97M-V's.", "its_parts_kJ_per_mol": {"ωB97M-V electronic energy": 45.0, "spin–orbit shift": 0.0, "PBE0-D3(BJ) zero-point energy": 6.6, "heating to 298 K": -4.0}, "PBE0-D3(BJ)_entropy_at_298_K_J_per_mol_K": 49, "ωB97M-V_Gibbs_energy_at_1_bar_kJ_per_mol": {"298 K": 33, "500 K": 21, "700 K": 10}, "D3(BJ)_dispersion's_part_of_PBE0's_value_kJ_per_mol": 15.8}, "barrier": {"path": "One step, in the reactant's spin, in which one molecule of the co-reactant binds to the centre, and passes a hydrogen to the leaving ligand's donor atom. No other mechanism was searched, and one may be faster. Any complex of the two reactants isn't calculated here. Where a Lewis acid meets a base such as NH3 or H2O, the barrier from their complex can be higher by 100 kJ/mol or more.", "search": "It's the lowest found in 24 tries with the learned potential OrbMol-v2, refined in PBE0-D3(BJ). Only the potential's own saddle, which lies close by, was followed downhill to both sides.", "check_against_measurements": "This kind of step is unchecked, as the check had no such case. A check on 9 measured activation energies (of β-hydride elimination from alkyls of B, Al and Ga, and of the decay of SiH4, Si2H6 and GeH4) missed its marks, as only 5 gave a saddle in PBE0. With ωB97M-V added for such saddles, 9 of the same cases give one, and ωB97M-V is off by a mean of 10 kJ/mol (6.3%), and most on Si2H6, whose saddle lies under its products. Its changes between like molecules are 83% off, and too few are clear for a verdict.", "notes": ["The saddle lies below the separate reactants, which first bind to each other.", "In enthalpy the saddle lies below the separate products, so parting those takes more than this barrier."], "from_the_separate_reactants_to_the_saddle_without_tunnelling": {"enthalpy_at_298_K_kJ_per_mol": {"ωB97M-V": -95.1, "PBE0-D3(BJ)": -97.0, "r²SCAN-D4": -103.2, "ωB97M(2)": -93.9, "CCSD(T)": -96.4}, "agreement": "The 5 values agree on its sign. They span 9 kJ/mol, or 10% of ωB97M-V's.", "its_parts_kJ_per_mol": {"ωB97M-V electronic energy": -90.4, "spin–orbit shift": 0.0, "PBE0-D3(BJ) zero-point energy": 0.4, "heating to 298 K": -5.1}, "PBE0-D3(BJ)_entropy_at_298_K_J_per_mol_K": -159, "ωB97M-V_Gibbs_energy_at_1_bar_kJ_per_mol": {"298 K": -48, "500 K": -15, "700 K": 18}, "D3(BJ)_dispersion's_part_of_PBE0's_value_kJ_per_mol": -11.0}, "saddle_in_PBE0-D3(BJ)": {"imaginary_wavenumber_cm⁻¹": 480, "breaking": [{"bond": "O–H", "length_Å": 1.162, "order": 0.48}, {"bond": "Ca–O", "length_Å": 2.34, "order": 0.13}], "forming": [{"bond": "O–H", "length_Å": 1.265, "order": 0.39}, {"bond": "Ca–O", "length_Å": 2.284, "order": 0.15}], "moving_hydrogen's_intrinsic_charge_e": 0.34, "centre's_intrinsic_charge_e": 1.8, "atoms_Å": "Ca 0.000 0.000 0.000; O -1.618 1.156 -0.736; C -1.723 2.512 -0.572; C -3.158 2.959 -0.316; C -0.840 2.987 0.592; N 0.499 2.392 0.550; C 1.268 2.866 -0.589; C 1.231 2.635 1.780; H -1.387 3.052 -1.482; H -3.542 2.471 0.584; H -3.239 4.043 -0.192; H -3.786 2.658 -1.155; H -0.774 4.087 0.626; H -1.308 2.657 1.527; H 0.732 2.656 -1.514; H 2.231 2.352 -0.614; H 1.447 3.951 -0.536; H 2.192 2.118 1.743; H 1.416 3.707 1.945; H 0.664 2.254 2.631; O 2.267 -0.574 -0.074; C 2.750 -1.262 -1.182; C 3.864 -2.227 -0.811; C 1.629 -2.027 -1.894; N 0.446 -1.204 -2.139; C 0.686 -0.167 -3.131; C -0.693 -2.015 -2.535; H 3.172 -0.532 -1.892; H 4.270 -2.737 -1.688; H 4.672 -1.684 -0.321; H 3.491 -2.983 -0.114; H 1.319 -2.852 -1.246; H 2.002 -2.464 -2.835; H -0.207 0.451 -3.225; H 0.933 -0.596 -4.114; H 1.515 0.468 -2.819; H -0.888 -2.774 -1.775; H -1.575 -1.380 -2.633; H -0.521 -2.528 -3.493; O 0.756 -1.623 1.417; H 1.673 -1.279 0.792; H 0.990 -2.025 2.250"}}, "rates": {"method": "Transition-state theory for this one path, with no tunnelling or recrossing, for a free precursor molecule in 100 Pa of the co-reactant. It's capped where the step or its reverse would outrun the collisions of hard spheres 5 Å across. Where the two bind by over about 90 kJ/mol, most of the precursor can be held as their complex, and reacts more slowly than this. It's the forward rate alone, in the high-pressure limit, so a small molecule at a reactor's pressure can be far slower, and a surface far faster. The rates aren't checked against measurements, and an error of 10 kJ/mol changes one 8-fold at 300 °C. The methods share their entropies, whose error can be tenfold too, and isn't in the spread.", "200 °C": {"log10_of_the_rate_per_s": {"ωB97M-V": 4.1, "PBE0-D3(BJ)": 3.9, "r²SCAN-D4": 4.2, "ωB97M(2)": 3.8, "CCSD(T)": 2.9}, "spread_across_methods_in_powers_of_ten": 1.2, "in_ωB97M-V": {"set_by": "the products' parting", "ΔH_kJ_per_mol": 47, "log10_of_the_prefactor_of_exp(−ΔH/RT)_per_s": 9.3}}, "300 °C": {"log10_of_the_rate_per_s": {"ωB97M-V": 5.1, "PBE0-D3(BJ)": 4.8, "r²SCAN-D4": 5.1, "ωB97M(2)": 4.8, "CCSD(T)": 4.1}, "spread_across_methods_in_powers_of_ten": 1.0, "in_ωB97M-V": {"set_by": "the products' parting", "ΔH_kJ_per_mol": 46, "log10_of_the_prefactor_of_exp(−ΔH/RT)_per_s": 9.3}}, "400 °C": {"log10_of_the_rate_per_s": {"ωB97M-V": 5.7, "PBE0-D3(BJ)": 5.5, "r²SCAN-D4": 5.7, "ωB97M(2)": 5.5, "CCSD(T)": 4.9}, "spread_across_methods_in_powers_of_ten": 0.9, "in_ωB97M-V": {"set_by": "the products' parting", "ΔH_kJ_per_mol": 46, "log10_of_the_prefactor_of_exp(−ΔH/RT)_per_s": 9.3}}}, "species": [{"species": "Ca(dmap)2", "name": "bis(1-dimethylamino-2-propoxo)calcium", "formula": "C10H24CaN2O2", "spin": "singlet", "starts_relaxed": {"by the learned potential": 32, "by DFT, until clearly higher": 3}, "in_PBE0-D3(BJ)": {"bonds_to_the_centre": [{"ligand": "dmap", "count": 2, "binds": "by 2 of its 2 possible donor atoms", "distances_Å": {"Ca–O": 2.128, "Ca–N": 2.514}, "sum_of_those_bonds'_orders": 0.38, "ligand's_intrinsic_charge_e": -0.91}], "angles_degrees": {"N–Ca–N": [110], "N–Ca–O": [74, 121, 123], "O–Ca–O": [155]}, "centre's_charge_e": {"intrinsic": 1.81, "Bader": 1.6}, "dipole_moment_D": 4.13, "highest_filled_level_eV": -5.83, "orbital_gap_eV": 5.36, "zero_point_energy_kJ_per_mol": 898.5, "entropy_at_298_K_J_per_mol_K": 597, "strongest_harmonic_infrared_bands_[cm⁻¹,km/mol]": [[565, 149], [1180, 186], [1211, 112], [2864, 207], [2988, 251]], "atoms_Å": "Ca 0.000 0.000 0.000; O 0.395 1.696 1.223; C 0.702 2.924 0.706; C 1.838 3.606 1.459; C 1.095 2.816 -0.777; N 0.175 1.971 -1.551; C -1.163 2.544 -1.596; C 0.675 1.769 -2.899; H -0.167 3.613 0.765; H 2.736 2.982 1.420; H 2.077 4.593 1.051; H 1.557 3.721 2.506; H 2.084 2.346 -0.834; H 1.176 3.813 -1.242; H -1.164 3.538 -2.067; H -1.560 2.646 -0.586; H -1.824 1.893 -2.172; H 1.673 1.328 -2.863; H 0.016 1.092 -3.447; H 0.743 2.713 -3.459; O -1.002 -1.798 -0.534; C -0.347 -2.899 -1.015; C -1.085 -3.554 -2.176; C 1.072 -2.533 -1.482; N 1.789 -1.688 -0.517; C 3.054 -1.236 -1.071; C 2.018 -2.390 0.738; H -0.243 -3.678 -0.233; H -2.081 -3.852 -1.848; H -0.564 -4.439 -2.555; H -1.201 -2.838 -2.994; H 1.663 -3.436 -1.708; H 0.987 -1.956 -2.410; H 3.550 -0.563 -0.370; H 3.733 -2.075 -1.284; H 2.879 -0.700 -2.005; H 2.544 -1.736 1.435; H 1.065 -2.684 1.180; H 2.622 -3.297 0.592"}}, {"species": "H2O", "name": "water", "formula": "H2O", "smiles": "O", "spin": "singlet"}, {"species": "Ca(OH)(dmap)", "name": "(1-dimethylamino-2-propoxo)(hydroxo)calcium", "formula": "C5H13CaNO2", "spin": "singlet", "starts_relaxed": {"by the learned potential": 32, "by DFT, until clearly higher": 2}, "in_PBE0-D3(BJ)": {"bonds_to_the_centre": [{"ligand": "OH", "count": 1, "distances_Å": {"Ca–O": 2.033}, "bond_order": 0.37, "relaxed_force_constant_N_per_m": 221, "ligand's_intrinsic_charge_e": -0.95}, {"ligand": "dmap", "count": 1, "binds": "by 2 of its 2 possible donor atoms", "distances_Å": {"Ca–O": 2.108, "Ca–N": 2.505}, "sum_of_those_bonds'_orders": 0.39, "ligand's_intrinsic_charge_e": -0.91}], "angles_degrees": {"N–Ca–O": [73, 117], "O–Ca–O": [154]}, "centre's_charge_e": {"intrinsic": 1.86, "Bader": 1.62}, "dipole_moment_D": 3.35, "highest_filled_level_eV": -6.22, "orbital_gap_eV": 5.44, "zero_point_energy_kJ_per_mol": 482.3, "entropy_at_298_K_J_per_mol_K": 457, "strongest_harmonic_infrared_bands_[cm⁻¹,km/mol]": [[397, 134], [402, 124], [583, 333], [1183, 90], [2991, 115]], "atoms_Å": "Ca 0.000 0.000 0.000; O 0.169 -0.216 -2.015; H 0.280 -0.208 -2.959; O 0.142 1.068 1.812; C 0.904 0.664 2.877; C 0.232 0.947 4.214; C 1.210 -0.839 2.784; N 1.629 -1.248 1.436; C 2.904 -0.643 1.070; C 1.724 -2.696 1.342; H 1.875 1.198 2.895; H -0.730 0.429 4.265; H 0.042 2.017 4.304; H 0.847 0.631 5.062; H 1.968 -1.140 3.526; H 0.289 -1.389 3.013; H 3.178 -0.950 0.059; H 2.825 0.444 1.099; H 3.708 -0.946 1.756; H 0.766 -3.149 1.602; H 2.486 -3.102 2.023; H 1.983 -2.988 0.323"}}, {"species": "Hdmap", "name": "1-dimethylamino-2-propanol", "formula": "C5H13NO", "smiles": "C[C@H](O)CN(C)C", "spin": "singlet"}], "run_times": ["search over shapes, conformers and spins, with the learned potential OrbMol-v2, 4 runs (3 to 39 atoms): 13 to 365 s each on 4 vCPUs (AMD EPYC).", "PBE0-D3(BJ) relaxations and vibrations, in the DFT code (39 atoms): 801 s on 16 vCPUs (AMD EPYC).", "single points in four functionals, with PBE0's charges and bond orders, in the DFT code, 2 runs (39 to 42 atoms): 240 to 325 s each on 16 vCPUs (AMD EPYC).", "PBE0-D3(BJ) relaxations and vibrations, in the DFT code (3 atoms): 7 s on 4 vCPUs (AMD EPYC).", "single points in four functionals, with PBE0's charges and bond orders, in the DFT code (3 atoms): 13 s on 4 vCPUs (AMD EPYC).", "PBE0-D3(BJ) relaxations and vibrations, in the DFT code, 2 runs (20 to 22 atoms): 37 to 286 s each on 8 vCPUs (AMD EPYC).", "single points in four functionals, with PBE0's charges and bond orders, in the DFT code, 2 runs (20 to 22 atoms): 79 to 148 s each on 8 vCPUs (AMD EPYC).", "CCSD(T) in a triple-zeta basis, and MP2 in a quadruple-zeta one, in the DFT code, 2 runs (39 to 42 atoms): 84 to 156 s each on one H200.", "CCSD(T) in a triple-zeta basis, and MP2 in a quadruple-zeta one, in the DFT code (3 atoms): 3 s on 4 vCPUs (AMD EPYC).", "CCSD(T) in a triple-zeta basis, and MP2 in a quadruple-zeta one, in the DFT code (22 atoms): 445 s on 32 vCPUs (AMD EPYC).", "CCSD(T) in a triple-zeta basis, and MP2 in a quadruple-zeta one, in the DFT code (20 atoms): 149 s on 16 vCPUs (AMD EPYC).", "search for the saddle point, with the learned potential OrbMol-v2 (42 atoms): 855 s on 4 vCPUs (Intel Xeon).", "PBE0-D3(BJ) saddle search and vibrations, in the DFT code (42 atoms): 516 s on 16 vCPUs (AMD EPYC)."]}